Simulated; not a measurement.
{"formula": "LiAgPbBr4", "space_group": "Imma", "property": "electric field gradients and quadrupole couplings", "method": {"name": "r²SCAN+rVV10", "program": "dft", "known_error": "In our tests on 74 crystals, 83 quadrupole couplings of various elements lay typically 10% from the measured ones, and within 25% four times in five, though small ones can be far off."}, "notes": ["The gradients are for atoms at rest. Vzz is the tensor's principal value of largest size. A coupling is the size of eQVzz/h, for the isotope's tabulated quadrupole moment Q (Stone, IAEA, INDC(NDS)-0833, 2021). A site's number counts its element's sites in the structure's order.", "Spin–orbit coupling is left out, which can move the gradients at and beside Pb. In our tests it moved some heavy elements' by next to nothing, and Bi's in Bi₂Se₃ by over half.", "We haven't compared a gradient at Pb with measurement, so the known error doesn't cover it.", "The remaining notes are on the crystal's structure and ground state.", "r²SCAN+rVV10 puts Cu's and Ag's filled d levels too high, so such a compound's gap is typically 1 to 2 eV too narrow, and can close.", "With spin–orbit coupling a gap in r²SCAN+rVV10 is usually too narrow, so it needn't be nearer the real one than the gap without."], "values": {"sites": {"Li": {"Vzz_1e21_V_per_m2": 0.039, "asymmetry": 0.07, "isotope": "7Li", "quadrupole_coupling_size_MHz": 0.038, "highest_NQR_line_MHz": 0.019}, "Ag": {"Vzz_1e21_V_per_m2": -6.23, "asymmetry": 0.54}, "Pb": {"Vzz_1e21_V_per_m2": -5.91, "asymmetry": 0.16}, "Br1": {"Vzz_1e21_V_per_m2": 12.4, "asymmetry": 0.72, "Vzz_axis": "towards a neighbouring Ag", "isotope": "79Br", "quadrupole_coupling_size_MHz": 92.7, "highest_NQR_line_MHz": 50.2}, "Br2": {"Vzz_1e21_V_per_m2": 7.94, "asymmetry": 0.67, "Vzz_axis": "at 17° to its shortest bond (to Ag)", "isotope": "79Br", "quadrupole_coupling_size_MHz": 59.3, "highest_NQR_line_MHz": 31.8}}}, "structure": {"cell": {"a": 8.099, "b": 8.626, "c": 11.692}, "sites": [["Li", "4c", 0.25, 0.25, 0.25], ["Ag", "4e", 0, 0.25, 0.6621], ["Pb", "4a", 0, 0, 0], ["Br", "8h", 0, 0.0338, 0.2553], ["Br", "8i", 0.2407, 0.25, 0.4923]], "relaxed_in": "r²SCAN+rVV10", "starting_structure": "a calculated one from the Alexandria database"}, "ground_state": {"method": "r²SCAN+rVV10", "program": "dft", "energy_above_hull_meV_per_atom": 46, "magnetic_order": "none"}, "notes_on_the_results": {"notes": ["By Löwdin's projections, Br1's p orbital along the axis of Vzz holds 1.81 electrons, and the two across it 1.87 each on average; Br2's p orbital along the axis of Vzz holds 1.80 electrons, and the two across it 1.84 each on average. These counts move charge from anions to cations, so they compare only between sites with like neighbours, and to about 0.03 electron. In our tests an imbalance of under 0.2 electron followed the gradient poorly."]}, "run_times": {"this_property": ["r²SCAN+rVV10 single point with electric field gradients (14 atoms, 5×5×5 k-mesh): 7 s on 16 vCPUs (Intel Xeon).", "r²SCAN+rVV10 single point (14 atoms, 5×5×5 k-mesh): 9 s on 16 vCPUs (Intel Xeon).", "Together these used 4.3 vCPU-minutes."]}}